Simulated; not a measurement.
{"step": "HCl* → Cl* + H*", "covered_by": "Cl*, 6 in the cell, or 5.3 a nm²", "face": "Mo(110)", "about": "Part of a network of reactions for the thermal atomic layer deposition of Mo on itself. The slab was cut from the crystal at rev-vdW-DF2's lattice (a = 3.149 Å), and is 6.7 Å thick, with its lowest 50% of atoms held. In rev-vdW-DF2's tests of this slab with Cl, CO and an adatom, a finer k-mesh than the energies' moved an energy of adsorption by up to 0.03 eV (1.5%), a wider cell (where the site was the same) by 0.02 eV (0.8%), and more held layers by 0.02 eV (0.9%), where the percentages are of those energies' mean size. ", "method": "Plane-wave PAW DFT in our DFT code. rev-vdW-DF2 made the structures and vibrations, from starts that learned potentials proposed, and r²SCAN+rVV10, optB88-vdW and RPBE are single points on those structures. optB88-vdW is close kin to rev-vdW-DF2, so their agreement shows little. RPBE has no dispersion, so it binds large fragments too weakly, to the slab and to each other. A star marks what is adsorbed. Energies are electronic, with no zero-point energy unless they say so. PET-MAD ran with D3 dispersion. The slab is Mo64, with its lowest 32 atoms held, in a cell of 1.12 nm² by 22.5 Å, with a dipole correction. Its k-mesh is 2×2 shifted for structures and 3×3 for energies, which are extrapolated from a Gaussian smearing of 0.2 eV. Each energy had a search for lower electronic states. rev-vdW-DF2's also tested for a magnet, and the other methods have spin only where it found one. In a bond or a structure the slab's atoms are marked (s) and the layer's (l), and z is from the slab's highest atom under the layer alone. Atoms count as bonded within 1.22 times the sum of their covalent radii plus 0.1 Å, and hollows of different stacking aren't told apart. Wavenumbers are with the slab held still, so by the reduced mass the stretch of a bond to one of its atoms is too low, by up to about half where that atom is much the lighter. The layer is held still too, so the stretch of a heavy atom's bond to one of its light atoms can be several times too low. The layer's copies are spectators, and whatever the equation names is added to them. Every structure has that same count, which stay whole on the slab but are arranged anew, and its energy is taken against the layer alone, as its own search arranged it, which needn't be the lowest way. What is added can squeeze the spectators into the rest of a small cell, which can cost more than on a wide face at this coverage. Only a metal atom that is added, bare or in a complex, may bond to spectators, and not if one of its ligands is their like. Any other bond to one counts as another species, and so as another step. Whether such a layer would form, or last at a process's temperature, isn't tested here. Each reactant and product is at its lowest found, in a cell of its own with the whole layer.", "the_layer_alone_in_rev-vdW-DF2": {"copies_by_their_bonds": {"Cl to 3 Mo": 6}}, "search": "The learned potential PET-MAD began 18 scans and 40 guesses with the bonds half made, tried tops in 112 further arrangements of the spectators, and refined the lowest. DFT tried 3 of its lowest paths, and a lower one may exist. Moves between sites, of the spectators too, are taken to be faster than the step.", "known_errors": ["Against 15 barriers of small molecules on Ru, Rh, Ir and NiAl, derived from measurements (three are those of functionals that match molecular beams, one of them RPBE), the mean absolute error was 0.41 eV (46% of the mean size) in rev-vdW-DF2, 0.50 (55%) in r²SCAN+rVV10, 0.35 (39%) in optB88-vdW and 0.16 (18%) in RPBE. On average rev-vdW-DF2 put the 7 from the gas 0.56 eV (77%) too low, the 5 splittings on the surface 0.29 eV (31%) too low and the 3 recombinations 0.28 eV (22%) too high. In rev-vdW-DF2, 29 differences between them of over 0.2 eV (0.87 on average) were 58% off, and 86% had the right sign. So rev-vdW-DF2 missed our pass mark (0.2 eV and 25%, with differences under 50% off and 85% right in sign). RPBE met it. Trends between faces are barely tested. No measured case had a halogen, a precursor or a large ligand, or was on Mo or a silicide.", "That check is of clean faces. Among spectators only two values were checked, water's binding among O on Ru and CO's barrier to burning among O on Rh (with 0.44 of a layer, against the measured 0.5), and the mean absolute error was 0.18 eV (20% of the mean size) in rev-vdW-DF2, 0.33 (37%) in r²SCAN+rVV10, 0.18 (21%) in optB88-vdW and 0.27 (30%) in RPBE. These are too few for a pass.", "A lower arrangement may exist. A fragment that is no step's reactant has seldom had such a start.", "Of 161 random states and tops on covered faces, a search twice as long from another seed found one lower by over 0.1 eV for 29 (18%), by 1.12 eV at most, and only a higher one for 25. It found one for 1 of the 2 that had none.", "In 14 random cases with no spin in the narrower cells, VASP's r²SCAN+rVV10 gave the saddles' heights over their two ends within 0.008 eV of this program's on average (1.0% of their mean size), and 0.04 eV at worst."], "outcome": "The top is a saddle that was converged on DFT's forces, with a negative curvature along its mode. DFT relaxations from its two sides gave the structures before and after it. Those could stop at 0.05 eV/Å, so either may be a shelf and no true minimum. The saddle's mode hardly changes the reacting Cl–H distance, so it's mainly another motion, such as a turn, a slide or an approach to the slab.", "top_above_the_reactants_eV": {"covered": {"rev-vdW-DF2": 0.19, "r²SCAN+rVV10": 0.18, "optB88-vdW": 0.21, "RPBE": 0.21, "range": "0.03 eV, 15% of their mean size (0.03 eV without RPBE)"}}, "top_above_the_free_molecule_eV": {"covered": {"rev-vdW-DF2": -0.09, "r²SCAN+rVV10": -0.16, "optB88-vdW": -0.11, "RPBE": 0.48, "range": "0.64 eV, 305% of their mean size (0.07 eV without RPBE)", "signs": "differ, but only by RPBE's"}}, "top_above_the_products_eV": {"covered": {"rev-vdW-DF2": 2.09, "r²SCAN+rVV10": 2.24, "optB88-vdW": 2.06, "RPBE": 1.88, "range": "0.36 eV, 17% of their mean size (0.18 eV without RPBE)"}}, "reaction_energy_eV": {"covered": {"rev-vdW-DF2": -1.9, "r²SCAN+rVV10": -2.06, "optB88-vdW": -1.86, "RPBE": -1.67, "range": "0.39 eV, 21% of their mean size (0.20 eV without RPBE)", "signs": "agree"}, "clean": {"rev-vdW-DF2": -2.49, "r²SCAN+rVV10": -2.68, "optB88-vdW": -2.47, "RPBE": -2.27}}, "rates": {"about": "By transition-state theory, at kT/h over the highest in free energy of the top and the two sides, with no tunnelling, diffusion or count of equivalent paths. Where two fragments meet, a constant is per site, and is to be multiplied by both coverages. The adsorbate's atoms vibrate harmonically on a rigid slab, with imaginary modes and those under 50 cm⁻¹ raised to that, which understates the entropy of what is loosely bound. They leave out the layer's own vibrations and the entropy of its arrangements.", "°C": [200, 300, 400], "forward": {"rev-vdW-DF2_zero_point_change_to_the_top_eV": -0.03, "rev-vdW-DF2_prefactor_over_the_top_at_300_°C_per_s": "3.2e+13", "log10_rate_constant_per_s": {"rev-vdW-DF2": [11.6, 12.0, 12.3], "r²SCAN+rVV10": [11.8, 12.1, 12.4], "optB88-vdW": [11.5, 11.9, 12.2], "RPBE": [11.5, 11.9, 12.2], "range": [0.3, 0.2, 0.2], "range_without_RPBE": [0.3, 0.2, 0.2]}}, "backward": {"rev-vdW-DF2_zero_point_change_to_the_top_eV": -0.03, "rev-vdW-DF2_prefactor_over_the_top_at_300_°C_per_s": "1.2e+14", "log10_rate_constant_per_s": {"rev-vdW-DF2": [-8.0, -4.0, -1.2], "r²SCAN+rVV10": [-9.6, -5.3, -2.4], "optB88-vdW": [-7.7, -3.8, -1.0], "RPBE": [-5.7, -2.1, 0.4], "range": [3.9, 3.2, 2.8], "range_without_RPBE": [1.9, 1.5, 1.4]}}, "from_the_gas": {"about": "Of an ideal gas that is trapped at every collision, and then either leaves or takes this step, on 15 sites a nm². It assumes a free way to where the path begins, which may be a ready hole in the layer, so the real chance may be orders of magnitude lower.", "collisions_per_site_and_s_at_10_Pa": [13000.0, 12000.0, 11000.0], "log10_chance_per_collision_if_the_way_in_is_free": {"rev-vdW-DF2": [-1.1, -1.1, -1.1], "r²SCAN+rVV10": [-0.5, -0.6, -0.6], "optB88-vdW": [-0.9, -0.9, -1.0], "RPBE": [-7.0, -6.0, -5.3], "range": [6.5, 5.4, 4.7], "range_without_RPBE": [0.6, 0.5, 0.5]}}}, "in_rev-vdW-DF2": {"apart": {"HCl*": "Cl to 1 Mo", "Cl*": "Cl to 3 Mo", "H*": "H to 3 Mo"}, "along_the_path": {"before": {"eV_against_the_top_on_the_structures_mesh": -0.18, "parting_Cl1–H2_Å": 1.37, "bonded": "Cl to 1 Mo"}, "top": {"eV_against_the_top_on_the_structures_mesh": 0.0, "parting_Cl1–H2_Å": 1.32, "bonded": "Cl to 1 Mo"}, "after": {"eV_against_the_top_on_the_structures_mesh": -2.05, "parting_Cl1–H2_Å": 3.08, "bonded": "Cl to 3 Mo; H to 3 Mo"}}, "at_the_top": {"bonds_to_the_slab_Å": {"Cl1–Mo(s)": [2.75]}, "own_bonds_Å": {"Cl1–H2": 1.32}, "bader_charge_e": -0.02, "bader_charges_e": {"Cl1": -0.31, "H2": 0.29}, "work_function_eV": {"the_layer_alone": 4.61, "with_it": 4.46}, "wavenumbers_cm-1": "239i 63 103 110 215 2489", "to_the_nearest_spectators_Å": ["Cl1–Cl(l) 3.41", "Cl1–Cl(l) 3.43", "Cl1–Cl(l) 4.13"], "structure_Å": "Cl1 0.00 0.00 2.65; H2 1.02 -0.80 2.44; Mo(s) -0.07 0.05 -0.09; Cl(l) -0.52 -3.27 1.87; Cl(l) 2.89 1.67 1.84; Cl(l) -2.13 3.44 1.85"}}, "notes": ["On the clean face's lowest proposed path DFT found no saddle, as it only falls towards the products, so there is no top to compare.", "In RPBE the reactant lies above the free molecule at this structure, so barriers and rates from that state mean little there."], "doubts": ["The barrier to getting through the layer from the gas has no estimate here, and may be what limits this step.", "Some of these results are doubtful; see the notes after them."], "notes_on_the_results": {"doubts": ["In rev-vdW-DF2 1 of 6 starts of HCl* didn't stay as they were. The lowest of those became Cl* + H*, 0.03 eV above the given state, which may be short-lived.", "In rev-vdW-DF2 4 of 5 starts of HCl* on the clean face didn't stay as they were. The lowest of those became Cl* + H*, 2.54 eV below the given state, which may be short-lived."]}, "run_times": ["a search for a fragment's layers with the learned potential PET-MAD (80 atoms): 1,005 s on 16 vCPUs (AMD EPYC).", "anneals by molecular dynamics, and relaxations with a learned potential, and not DFT (70 atoms): 75 s on one shared H100.", "relaxations with a learned potential, and not DFT (70 atoms): 1 s on one shared H100.", "rev-vdW-DF2 relaxation of a slab in our DFT code, 4 runs (70 atoms): 36 to 58 s each on 16 vCPUs (AMD EPYC).", "rev-vdW-DF2 single point on a slab in our DFT code, with a search for lower electronic states, 3 runs (70 to 72 atoms): 20 to 239 s each on 16 vCPUs (AMD EPYC).", "a search for a fragment's poses with the learned potential PET-MAD (66 atoms): 84 s on 16 vCPUs (AMD EPYC).", "a search for a step's saddles with the learned potential PET-MAD, 2 runs (66 to 72 atoms): 232 to 755 s each on 16 vCPUs (AMD EPYC).", "a search for a fragment's poses among spectators with the learned potential PET-MAD (72 atoms): 148 s on 16 vCPUs (AMD EPYC).", "rev-vdW-DF2 search for a saddle and its ends in our DFT code, with the learned potential PET-MAD choosing the steps (72 atoms): 500 s on 16 vCPUs (AMD EPYC).", "r²SCAN+rVV10 single point on a slab in our DFT code, with a search for lower electronic states, 2 runs (70 to 72 atoms): 107 to 114 s each on 16 vCPUs (AMD EPYC).", "optB88-vdW single point on a slab in our DFT code, with a search for lower electronic states, 2 runs (70 to 72 atoms): 39 to 40 s each on 16 vCPUs (AMD EPYC).", "RPBE single point on a slab in our DFT code, with a search for lower electronic states, 2 runs (70 to 72 atoms): 29 to 30 s each on 16 vCPUs (AMD EPYC).", "rev-vdW-DF2 force constants of an adsorbate by finite differences in our DFT code (72 atoms): 126 s on 16 vCPUs (AMD EPYC)."]}